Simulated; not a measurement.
{"formula": "Ba2YCu2F11", "space_group": "P3_2", "property": "band gap", "method": {"name": "HSE06, without phonons or spin–orbit coupling", "program": "dft", "known_error": "In our tests on 44 magnetic insulators of 3d metals, HSE06 missed the measured gap, mostly an edge of absorption, by 0.7 eV on average, and was usually too wide."}, "notes": ["Excitations within a partly filled d shell can absorb light far below this gap.", "The remaining notes are on the crystal's structure and ground state.", "r²SCAN can choose the wrong magnetic order, or give one to a crystal that really has none."], "caution": "The crystal's structure or ground state is in some doubt; see the notes after the results.", "values": {"band_gap_eV": 4.91, "gap_type": "direct", "valence_top_at": "Γ", "conduction_bottom_at": "Γ", "least_direct_gap_eV": 4.91, "sizes_of_the_largest_moments_within_atomic_spheres_μB": {"Cu": 0.82}}, "structure": {"cell": {"a": 7.73, "c": 13.413}, "sites": [["Ba", "3a", -0.0163, 0.127, 0], ["Ba", "3a", 0.516, 0.2141, 0.8009], ["Y", "3a", 0.2106, 0.5606, 0.2418], ["Cu", "3a", 0.0655, 0.4121, 0.7456], ["Cu", "3a", 0.3391, 0.2885, 0.5725], ["F", "3a", 0.0275, 0.2805, 0.3219], ["F", "3a", -0.0079, 0.3743, 0.1336], ["F", "3a", 0.058, 0.5287, 0.594], ["F", "3a", 0.0806, 0.1567, 0.521], ["F", "3a", 0.0716, 0.7794, 0.0414], ["F", "3a", 0.1206, 0.486, 0.9121], ["F", "3a", 0.3149, 0.6378, 0.4145], ["F", "3a", 0.2971, 0.1407, 0.1268], ["F", "3a", 0.3672, 0.3452, 0.945], ["F", "3a", 0.4603, 0.3726, 0.4382], ["F", "3a", 0.5924, 0.3568, 0.6206]], "relaxed_in": "r²SCAN", "starting_structure": "a calculated one from the Materials Project"}, "ground_state": {"method": "r²SCAN", "program": "dft", "energy_above_hull_meV_per_atom": 56, "band_gap_eV": 1.59, "magnetic_order": "ferrimagnetic"}, "notes_on_the_results": {"notes": ["Both edges belong to the spin of the negative moments.", "The remaining notes are on the crystal's structure and ground state.", "The crystal's relaxation moved far from the starting structure.", "Started from a learned potential's guess instead, DFT relaxes the crystal into another form, with space group P3_2 and 14.24 Å³ per atom, which is 5 meV per atom lower.", "Its opposed Cu moments are equal, as in an antiferromagnet, and it counts as ferrimagnetic only because no symmetry relates their sites."]}, "run_times": {"this_property": ["HSE06 single point with band energies (48 atoms, 12 k-points, bands at 2 k-points, spin-polarised): 2.9 min on 32 vCPUs (Intel Xeon)."]}}